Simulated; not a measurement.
{"material": "amorphous Al₆₂Mg₂₃Na₁₅ oxide", "family": "silicate glasses and oxynitrides", "design": {"base": "Al", "second": "Na", "second_percent": 15, "third": "Mg", "third_percent": 23, "fourth": null, "fourth_percent": 0, "nitrogen": 0}, "nominal_atomic_percent": {"Al": 27.74, "Mg": 10.29, "Na": 6.71, "O": 55.26}, "method": "The learned potential PET-MAD-S 1.6 cooled 6 melts of about 99 atoms (starting temperature 3400 to 3600 K) at 74 to 79 K/ps, with its pressure corrected to DFT's, to 45% of their starting temperature, and then to 300 K in a few ps. r²SCAN+rVV10 then relaxed each glass's atoms and volume at 0 K. Springs kept the hot anions from pairing. So fast a quench leaves more disorder than a real glass has, and the composition may really crystallise or unmix. VASP then calculated the cells in r²SCAN+rVV10 at one k-point, without spin. A cell counts as relaxed if no force is over 0.15 eV/Å. A learned potential proposes how the ions follow a strain or a field, and directions in which it slides are pinned. That can leave one cell's modulus a fifth too high. The moduli are Voigt's averages, an upper bound. Neighbours are counted within 1.32 times the cation's usual distance to its three nearest anions, and their means are over the cations. The mean bond length averages each kind of bond's median. The formation energy is from the elements' crystals and molecules, whose runs had their own cutoff and k-meshes, with no correction. The electrons' responses are plain r²SCAN's. The spectrum is of independent electrons on a finer mesh, with the empty bands raised by HSE06's shift. Tauc's line is fitted where α is 30,000 to 200,000 per cm, and no gap is given where it ends well below the cells' lowest transitions. The index is at 633 nm, from ε∞ in a finite field, with that spectrum's dispersion.", "check_against_measurements": {"summary": "Against measurements on dense films and bulk glasses of oxides and oxynitrides, this method's mean error, and its root-mean-square error in a change, were: density 1% low and 5% (45 cases); Young's modulus 18% low and 21% (29 cases); index 1% high and 3% (34 cases); dielectric constant κ 3% low and 37% (76 cases); Tauc gap 13% low and 23% (31 cases, and 1 with no value). Over amorphous materials of all sorts, they were 1% high and 2% for 50 bond lengths, and 1% high and 13% for 53 coordination numbers. No formation energy or thermal conductivity was compared.", "properties": {"density": {"bar": "met", "least_change_taken_as_resolved": "12%"}, "Young's modulus": {"bar": "missed, with an error in a change of 21% (23% among films), against a bar of 11% and 64% for predicting no change", "least_change_taken_as_resolved": "26%"}, "refractive index": {"bar": "missed, with an error in a change of 4.1% among films, against a bar of 3.5% and 19% for predicting no change", "least_change_taken_as_resolved": "7%"}, "dielectric constant κ": {"bar": "missed, with an error in a change of 37% (45% among films), against a bar of 15% and 90% for predicting no change", "least_change_taken_as_resolved": "45%"}, "Tauc gap": {"bar": "missed, with an error in a change of 23%, against a bar of 9% and 39% for predicting no change", "least_change_taken_as_resolved": "26%"}, "mean bond length": {"bar": "missed, with an error in a change of 2.7% among films, against a bar of 2% and 22% for predicting no change", "least_change_taken_as_resolved": "4%"}, "mean coordination number": {"bar": "missed, with an error in a change of 13% (15% among films), against a bar of 10% and 69% for predicting no change", "least_change_taken_as_resolved": "17%"}}}, "density_g_per_cm3": {"mean": 2.815, "standard_error": 0.016, "cells": 6}, "youngs_modulus_gpa": {"mean": 110.77, "standard_error": 1.818, "cells": 6}, "refractive_index": {"mean": 1.616, "standard_error": 0.003, "cells": 4}, "static_dielectric_constant": {"mean": 7.744, "standard_error": 0.079, "cells": 4}, "tauc_gap_ev": {"mean": 5.096, "standard_error": 0.043, "cells": 4}, "mean_coordination": {"mean": 4.555, "standard_error": 0.061, "cells": 6}, "mean_bond_length_angstrom": {"mean": 1.97, "standard_error": 0.007, "cells": 6}, "formation_energy_ev_per_atom": {"mean": -3.03, "standard_error": 0.003, "cells": 6}, "reuss_lower_bound_on_youngs_modulus_gpa": 101.661, "neighbours": {"Al": {"O": {"number": 4.159, "median_distance_angstrom": 1.771}}, "Mg": {"O": {"number": 4.803, "median_distance_angstrom": 2.031}}, "Na": {"O": {"number": 5.8, "median_distance_angstrom": 2.476}}, "O": {"Al": {"number": 2.086, "median_distance_angstrom": 1.771}, "Mg": {"number": 0.896, "median_distance_angstrom": 2.031}, "Na": {"number": 0.709, "median_distance_angstrom": 2.476}}}, "spectrum": {"note": "Near and below the gap it includes the defect states that so fast a quench leaves.", "photon_energy_ev": [4.1, 4.6, 5.1, 5.6, 6.1, 6.6, 7.1, 7.6, 8.1], "epsilon_2": [0.0, 0.001, 0.013, 0.081, 0.201, 0.409, 0.652, 0.81, 0.964]}, "notes_on_the_results": {"remarks": ["HSE06's highest filled and lowest empty levels at Γ, which may be a defect's, lie 5.15, 4.77, 4.69, 4.79 eV apart in the cells. It puts the six levels on each side of the gap 1.11 eV further apart, on average, than r²SCAN does.", "Tauc's line is fitted to the cells' mean r²SCAN spectrum of independent electrons, raised by that much, where α is 30,000 to 200,000 cm⁻¹. α first reaches 10,000 cm⁻¹ at 5.60 eV and 100,000 cm⁻¹ at 6.90 eV.", "The cells' own indices are 1.623, 1.618, 1.612, 1.611, and those cells' mean density is 2.802 g/cm³."]}, "run_times": ["melt and quench on the learned potential PET-MAD-S 1.6 (with VASP's single points, to correct its pressure), 6 runs (98 to 101 atoms): 5,617 to 5,772 s each on 4 vCPUs (AMD EPYC).", "r²SCAN+rVV10 relaxation in VASP, 6 runs (98 to 101 atoms): 350 to 676 s each on 16 vCPUs (AMD EPYC, Intel Xeon).", "r²SCAN response to a field in VASP, 4 runs (98 to 99 atoms): 545 to 1,144 s each on 16 vCPUs (AMD EPYC, Intel Xeon).", "r²SCAN+rVV10 force constants in VASP, 4 runs (98 to 99 atoms): 942 to 1,065 s each on 16 vCPUs (AMD EPYC).", "r²SCAN+rVV10 elastic constants in VASP, 6 runs (98 to 101 atoms): 1,039 to 1,966 s each on 16 vCPUs (AMD EPYC, Intel Xeon).", "HSE06 levels in VASP, 4 runs (98 to 99 atoms): 106 to 150 s each on 16 vCPUs (AMD EPYC, Intel Xeon).", "r²SCAN optical spectrum in VASP, 4 runs (98 to 99 atoms): 260 to 579 s each on 16 vCPUs (AMD EPYC)."]}